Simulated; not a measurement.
{"formula": "BaAg6Ge2", "space_group": "P4/mmm", "property": "Bader charges", "method": {"name": "r²SCAN, with Bader's analysis of the density", "program": "our DFT code", "known_error": "In our tests on over 100 crystals, our DFT code's and VASP's mean charges of an element differed by 0.01 e in the median, and by about 0.3 e at most, in perchlorates, where our DFT code's match a calculation with all the electrons."}, "notes": ["Sites are numbered by element in the order of the structure's list, and are given only where an element's atoms differ by 0.05 e or more.", "A Bader charge is not an oxidation state: in a salt it's usually smaller, and in an alloy it also counts how the atoms share the space.", "Our own script averages the atoms' charges, and gives any maximum of the density on a bond between two like atoms of a non-metal or metalloid to those atoms.", "Electrons between the atoms, as in an electride, count as an atom's unless the density has a maximum there."], "structure": {"cell": {"a": 4.594, "c": 8.768}, "sites": [["Ba", "1a", 0, 0, 0], ["Ag", "1b", 0, 0, 0.5], ["Ag", "1d", 0.5, 0.5, 0.5], ["Ag", "4i", 0, 0.5, 0.3069], ["Ge", "2h", 0.5, 0.5, 0.1472]], "relaxed_in": "r²SCAN", "starting_structure": "a calculated one from the Alexandria database"}, "values": {"mean_charges_e": {"Ba": 1.28, "Ag": -0.09, "Ge": -0.38}, "charges_of_unlike_sites_e": {"Ag1": -0.03, "Ag2": 0.0, "Ag3": -0.12}, "mean_basin_volumes_Å3": {"Ba": 25.7, "Ag": 19.2, "Ge": 22.1}}, "ground_state": {"method": "r²SCAN", "program": "our DFT code", "energy_above_hull_meV_per_atom": 41, "magnetic_order": "none"}, "run_times": {"this_property": ["Our DFT code, r²SCAN single point with Bader charges (9 atoms, 486 k-points): 25 s on 4 vCPUs (AMD EPYC)."]}}